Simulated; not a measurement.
{"formula": "TaFe2", "space_group": "P6_3/mmc", "property": "magnetic ground state among collinear orders", "method": {"name": "r²SCAN", "program": "dft", "known_error": "On metals of V to Ni other than oxides and halides in our tests, it told rightly whether a magnet has a net moment or is an antiferromagnet in 82 of 96, made strong magnets' net moments 14% too large on average, and gave moments to 13 of 22 that have no magnetic order. Its competing phases and elements may have used one too. Put on one zero, their energies agreed within 0.13 meV per atom in nine of ten, but about one magnetic run in fifty ended in another state."}, "notes": ["The moments are spins alone, and a site's is that within a sphere whose radius is about 0.4 of its atom's shortest bond.", "A label such as Fe1 counts that element's sites, in the structure's order.", "The values with spin–orbit coupling rest on a further run, with no atom moved and the spins started along c. All the others leave it out.", "The polarisation is averaged over about 0.1 eV.", "Moments that are too large can reverse the polarisation's sign, as they do in iron.", "In our tests r²SCAN made most magnetic metals' net moments too large, a few by over half. A weak moment can be several times too large, and even a large one may not be real."], "caution": "Some of these results are doubtful; see the notes after them.", "values": {"magnetic_order": "ferromagnetic", "kind_of_order_is_decided_in_this_method": true, "net_moment_μB_per_formula_unit": 4.31, "magnetisation_T": 1.24, "site_moments_μB": {"Ta": -0.27, "Fe1": 2.55, "Fe2": 2.45}, "spin_polarisation_at_fermi_level_percent": 36, "with_spin_orbit": {"sizes_of_spin_moments_μB": {"Ta": 0.27, "Fe": {"from": 2.44, "to": 2.55}}, "net_spin_moment_μB_per_formula_unit": 4.29}, "without_it_on_the_same_k_points": {"sizes_of_spin_moments_μB": {"Ta": 0.26, "Fe": {"from": 2.44, "to": 2.56}}, "net_spin_moment_μB_per_formula_unit": 4.31}, "list_of_orders": [{"order": "parallel spins", "energy_meV_per_magnetic_atom": 0}, {"order": "spins opposed in 2/3 of the Fe2–Fe2 pairs at 2.39 Å and none of the Fe1–Fe2 pairs at 2.44 Å", "energy_meV_per_magnetic_atom": 50}, {"order": "spins opposed in none of the Fe2–Fe2 pairs at 2.39 Å and half of the Fe1–Fe2 pairs at 2.44 Å", "energy_meV_per_magnetic_atom": 52}]}, "structure": {"cell": {"a": 4.863, "c": 7.907}, "sites": [["Ta", "4f", "1/3", "2/3", 0.0578], ["Fe", "2a", 0, 0, 0], ["Fe", "6h", 0.8307, 0.6614, 0.25]], "relaxed_in": "r²SCAN", "starting_structure": "a calculated one from the Materials Project"}, "ground_state": {"method": "r²SCAN", "program": "dft", "energy_above_hull_meV_per_atom": 0}, "notes_on_the_results": {"notes": ["By their coarse meshes of k-points, the list's energies can be several meV off.", "The opposed moments on Ta are too small to count in the order's name, and over 0.5 μB they would make it ferrimagnetic.", "This is the lowest state found from ten collinear starts. The list's distances and energies, per Fe, are from rougher runs with fewer k-points, on the structure relaxed from parallel spins. With the two compared states relaxed and with the full k-points, the best other state lies 43 meV per Fe higher. The list leaves out further states, from +67 up."]}}